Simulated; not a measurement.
{"formula": "Ba2Pd6SbAs", "space_group": "R-3m", "property": "Mössbauer parameters", "of": {"nucleus": "121Sb"}, "method": {"name": "r²SCAN", "program": "dft", "known_error": "In our tests its isomer shifts missed 16 measured ones by 0.5 mm/s on average, and its quadrupole couplings missed 83 measured ones of various elements, three of them Sb's, by 10% in the median."}, "notes": ["The parameters are for atoms at rest. Velocities are for the γ ray of 37.13 keV. The coupling is eQVzz, for the ground level's tabulated quadrupole moment Q of −543 mb (Stone, IAEA, INDC(NDS)-0833, 2021).", "The isomer shift is against InSb, from the density at the nucleus by a straight line that is fitted to the measured shifts of 16 sites. In our tests that line put InSb itself at +0.47 mm/s, and not at zero. How well it ranks similar crystals hasn't been tested.", "Spin–orbit coupling is left out, which can move the gradients at and beside Sb. In our tests it moved some heavy elements' by next to nothing, and Bi's in Bi₂Se₃ by over half."], "structure": {"cell": {"a": 6.737, "c": 17.534}, "sites": [["Ba", "6c", 0, 0, 0.2818], ["Pd", "18h", 0.1398, 0.8602, 0.1163], ["Sb", "3a", 0, 0, 0], ["As", "3b", 0, 0, 0.5]], "relaxed_in": "r²SCAN", "starting_structure": "a calculated one from the Alexandria database"}, "values": {"sites": {"Sb": {"isomer_shift_mm_per_s": 2.76, "quadrupole_coupling_mm_per_s": 4.03, "Vzz_1e21_V_per_m2": -9.19, "asymmetry": 0, "Vzz_axis": "along c"}}}, "ground_state": {"method": "r²SCAN", "program": "dft", "energy_above_hull_meV_per_atom": 48, "magnetic_order": "none"}, "notes_on_the_results": {"notes": ["By Löwdin's projections, Sb's valence shell holds 1.44 s and 3.60 p electrons, of which the p orbital along the axis of Vzz holds 1.22 electrons, and the two across it 1.19 each on average. These counts move charge from anions to cations, so they compare only between sites with like neighbours, and to about 0.03 electron. In our tests an imbalance of under 0.2 electron followed the gradient poorly. In a few test crystals an s electron was worth about −19 mm/s of shift, and a p electron +1."]}, "run_times": {"this_property": ["r²SCAN single point with electric field gradients, 2 runs (10 atoms): 13 s (1,024 k-points) and 23 s (12×12×12 k-mesh) on 16 vCPUs (AMD EPYC).", "r²SCAN single point (10 atoms, 432 k-points): 31 s on 4 vCPUs (AMD EPYC).", "Together these used 12 vCPU-minutes."]}}